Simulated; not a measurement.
{"series": "Permittivity and gap: a (110) superlattice of perovskite SrTiO₃ and another oxide, with 1 and 3 planes of cations in turn, stress-free", "what_changes": "that oxide", "about": "These values are gathered from the members' own records, and the series may have further members that aren't given here. A pair of members is compared in the methods that have both. The methods disagree on it if two put it in opposite orders, each by more than any stated margin, and it's otherwise too close to tell if one is within that margin. Signs are counted likewise. A percentage is null where the mean size is within the margin. Agreement between methods doesn't show that they're right.", "quantities": [{"quantity": "1000 over the static permittivity normal to the layers", "methods_and_checks": [{"for": ["BaTiO₃", "CaTiO₃"], "about": "DFT in VASP at 0 K, in small ordered cells, from structures that the learned potential PET-MAD proposed. Each functional has its own relaxations. A ferroelectric cell's permittivity is that of one frozen domain. So a dopant or strain that makes it more polar can lower it here, and yet raise it at room temperature, by bringing the Curie point nearer. No such permittivity has a check against measurements. Of the checks against measurements that bear on such cells, r²SCAN+rVV10 passed 2 and missed 2, as the members' records say. None was of a superlattice. Undoped SrTiO₃ is slightly ferroelectric here in r²SCAN+rVV10 and PBEsol, but not in the LDA, so a change that undoes this can raise its permittivity. The real crystal isn't polar even when cold, because of its ions' quantum motion, which is left out here."}, {"for": ["SrHfO₃", "SrZrO₃"], "about": "DFT in VASP at 0 K, in small ordered cells, from structures that the learned potential PET-MAD proposed. Each functional has its own relaxations. A ferroelectric cell's permittivity is that of one frozen domain. So a dopant or strain that makes it more polar can lower it here, and yet raise it at room temperature, by bringing the Curie point nearer. No such permittivity has a check against measurements. Of the checks against measurements that bear on such cells, r²SCAN+rVV10 passed 2 and missed none, as the members' records say. None was of a superlattice. Undoped SrTiO₃ is slightly ferroelectric here in r²SCAN+rVV10 and PBEsol, but not in the LDA, so a change that undoes this can raise its permittivity. The real crystal isn't polar even when cold, because of its ions' quantum motion, which is left out here."}], "members": [{"member": "BaTiO₃", "note": "By formal charges, its ions' shifts give a polarisation in µC/cm² of 21.3 in r²SCAN+rVV10, 21.2 in PBEsol and 15.5 in the LDA. Its own record lists a doubt.", "r²SCAN+rVV10": 13.8, "PBEsol": 12.1, "LDA": 7.1}, {"member": "CaTiO₃", "note": "By formal charges, its ions' shifts give a polarisation in µC/cm² of 23.7 in r²SCAN+rVV10, 26 in PBEsol and 23 in the LDA. Its own record lists a doubt.", "r²SCAN+rVV10": 6.1, "PBEsol": 5.3, "LDA": 7.2}, {"member": "SrHfO₃", "note": "By formal charges, its ions' shifts give a polarisation in µC/cm² of 7 in r²SCAN+rVV10, 7.4 in PBEsol and 6.9 in the LDA. Its own record lists a doubt.", "r²SCAN+rVV10": 26.8, "PBEsol": 24.6, "LDA": 27.0}, {"member": "SrZrO₃", "note": "By formal charges, its ions' shifts give a polarisation in µC/cm² of 7.6 in r²SCAN+rVV10, 7.9 in PBEsol and 7.4 in the LDA. Its own record lists a doubt.", "r²SCAN+rVV10": 22.5, "PBEsol": 20.5, "LDA": 23.2}], "agreement": {"margin": 0.4, "all methods": {"on_each_member's_sign": {"agree": 4, "disagree": 0}, "on_each_pair's_order": {"agree": 5, "disagree": 0, "too_close_to_tell": 1}}, "PBEsol against r²SCAN+rVV10": {"on_each_member's_sign": {"agree": 4, "disagree": 0}, "on_each_pair's_order": {"agree": 6, "disagree": 0}, "mean_difference": -1.68, "mean_absolute_difference_as_percent_of_the_mean_size": 9.7, "mean_absolute_difference_in_changes_between_members_as_percent_of_their_mean_size": 6.4}, "LDA against r²SCAN+rVV10": {"on_each_member's_sign": {"agree": 4, "disagree": 0}, "on_each_pair's_order": {"agree": 5, "disagree": 0, "too_close_to_tell": 1}, "mean_difference": -1.18, "mean_absolute_difference_as_percent_of_the_mean_size": 12.6, "mean_absolute_difference_in_changes_between_members_as_percent_of_their_mean_size": 33.8}}}, {"quantity": "1000 over the mean static permittivity", "methods_and_checks": [{"for": ["BaTiO₃", "CaTiO₃"], "about": "DFT in VASP at 0 K, in small ordered cells, from structures that the learned potential PET-MAD proposed. Each functional has its own relaxations. A ferroelectric cell's permittivity is that of one frozen domain. So a dopant or strain that makes it more polar can lower it here, and yet raise it at room temperature, by bringing the Curie point nearer. No such permittivity has a check against measurements. Of the checks against measurements that bear on such cells, r²SCAN+rVV10 passed 2 and missed 2, as the members' records say. None was of a superlattice. Undoped SrTiO₃ is slightly ferroelectric here in r²SCAN+rVV10 and PBEsol, but not in the LDA, so a change that undoes this can raise its permittivity. The real crystal isn't polar even when cold, because of its ions' quantum motion, which is left out here."}, {"for": ["SrHfO₃", "SrZrO₃"], "about": "DFT in VASP at 0 K, in small ordered cells, from structures that the learned potential PET-MAD proposed. Each functional has its own relaxations. A ferroelectric cell's permittivity is that of one frozen domain. So a dopant or strain that makes it more polar can lower it here, and yet raise it at room temperature, by bringing the Curie point nearer. No such permittivity has a check against measurements. Of the checks against measurements that bear on such cells, r²SCAN+rVV10 passed 2 and missed none, as the members' records say. None was of a superlattice. Undoped SrTiO₃ is slightly ferroelectric here in r²SCAN+rVV10 and PBEsol, but not in the LDA, so a change that undoes this can raise its permittivity. The real crystal isn't polar even when cold, because of its ions' quantum motion, which is left out here."}], "members": [{"member": "BaTiO₃", "note": "By formal charges, its ions' shifts give a polarisation in µC/cm² of 21.3 in r²SCAN+rVV10, 21.2 in PBEsol and 15.5 in the LDA. Its own record lists a doubt.", "r²SCAN+rVV10": 14.2, "PBEsol": 12.7, "LDA": 6.7}, {"member": "CaTiO₃", "note": "By formal charges, its ions' shifts give a polarisation in µC/cm² of 23.7 in r²SCAN+rVV10, 26 in PBEsol and 23 in the LDA. Its own record lists a doubt.", "r²SCAN+rVV10": 7.9, "PBEsol": 7.1, "LDA": 9.0}, {"member": "SrHfO₃", "note": "By formal charges, its ions' shifts give a polarisation in µC/cm² of 7 in r²SCAN+rVV10, 7.4 in PBEsol and 6.9 in the LDA. Its own record lists a doubt.", "r²SCAN+rVV10": 31.0, "PBEsol": 28.5, "LDA": 30.6}, {"member": "SrZrO₃", "note": "By formal charges, its ions' shifts give a polarisation in µC/cm² of 7.6 in r²SCAN+rVV10, 7.9 in PBEsol and 7.4 in the LDA. Its own record lists a doubt.", "r²SCAN+rVV10": 26.3, "PBEsol": 24.0, "LDA": 26.8}], "agreement": {"margin": 0.4, "all methods": {"on_each_member's_sign": {"agree": 4, "disagree": 0}, "on_each_pair's_order": {"agree": 5, "disagree": 1}}, "PBEsol against r²SCAN+rVV10": {"on_each_member's_sign": {"agree": 4, "disagree": 0}, "on_each_pair's_order": {"agree": 6, "disagree": 0}, "mean_difference": -1.78, "mean_absolute_difference_as_percent_of_the_mean_size": 8.9, "mean_absolute_difference_in_changes_between_members_as_percent_of_their_mean_size": 7.2}, "LDA against r²SCAN+rVV10": {"on_each_member's_sign": {"agree": 4, "disagree": 0}, "on_each_pair's_order": {"agree": 5, "disagree": 1}, "mean_difference": -1.57, "mean_absolute_difference_as_percent_of_the_mean_size": 12.0, "mean_absolute_difference_in_changes_between_members_as_percent_of_their_mean_size": 32.8}}}, {"quantity": "the permittivity between fields of ±1 MV/cm normal to the layers", "methods_and_checks": [{"for": ["BaTiO₃", "CaTiO₃"], "about": "DFT in VASP at 0 K, in small ordered cells, from structures that the learned potential PET-MAD proposed. Each functional has its own relaxations. Of the checks against measurements that bear on such cells, r²SCAN+rVV10 passed none and missed 1, as the members' records say. None was of a superlattice."}, {"for": ["SrHfO₃", "SrZrO₃"], "about": "DFT in VASP at 0 K, in small ordered cells, from structures that the learned potential PET-MAD proposed. Each functional has its own relaxations. For such cells it has no check against measurements."}], "members": [{"member": "BaTiO₃", "note": "The field switches it in the LDA. Its own record lists a doubt.", "r²SCAN+rVV10": 80.7, "PBEsol": 99.7, "LDA": 331.0}, {"member": "CaTiO₃", "note": "Its own record lists a doubt.", "r²SCAN+rVV10": 141.0, "PBEsol": 153.0, "LDA": 125.0}, {"member": "SrHfO₃", "note": "Its own record lists a doubt.", "r²SCAN+rVV10": 37.2, "PBEsol": 40.6, "LDA": 37.1}, {"member": "SrZrO₃", "note": "Its own record lists a doubt.", "r²SCAN+rVV10": 44.4, "PBEsol": 49.2, "LDA": 42.6}], "agreement": {"margin": 3.8, "all methods": {"on_each_member's_sign": {"agree": 4, "disagree": 0}, "on_each_pair's_order": {"agree": 5, "disagree": 1}}, "PBEsol against r²SCAN+rVV10": {"on_each_member's_sign": {"agree": 4, "disagree": 0}, "on_each_pair's_order": {"agree": 6, "disagree": 0}, "mean_difference": 9.8, "mean_absolute_difference_as_percent_of_the_mean_size": 12.9, "mean_absolute_difference_in_changes_between_members_as_percent_of_their_mean_size": 15.5}, "LDA against r²SCAN+rVV10": {"on_each_member's_sign": {"agree": 4, "disagree": 0}, "on_each_pair's_order": {"agree": 5, "disagree": 1}, "mean_difference": 58.1, "mean_absolute_difference_as_percent_of_the_mean_size": 88.4, "mean_absolute_difference_in_changes_between_members_as_percent_of_their_mean_size": 230.3}}}, {"quantity": "the gap, in eV", "methods_and_checks": ["DFT in VASP at 0 K, in small ordered cells, from structures that the learned potential PET-MAD proposed. Each functional has its own relaxations, but for the hybrids and any G₀W₀, which are on the r²SCAN+rVV10 structures. Of the checks against measurements that bear on such cells, HSE06 passed 1 and missed none, as the members' records say. None was of a superlattice."], "members": [{"member": "BaTiO₃", "note": "Its own record lists a doubt.", "r²SCAN+rVV10": 2.61, "PBEsol": 2.19, "LDA": 2.01, "HSE06": 3.72, "dielectric-dependent hybrid": 3.7}, {"member": "CaTiO₃", "note": "Its own record lists a doubt.", "r²SCAN+rVV10": 2.76, "PBEsol": 2.36, "LDA": 2.37, "HSE06": 3.92, "dielectric-dependent hybrid": 3.9}, {"member": "SrHfO₃", "note": "Its own record lists a doubt.", "r²SCAN+rVV10": 3.68, "PBEsol": 3.25, "LDA": 3.26, "HSE06": 4.89, "dielectric-dependent hybrid": 5.29}, {"member": "SrZrO₃", "note": "Its own record lists a doubt.", "r²SCAN+rVV10": 3.6, "PBEsol": 3.15, "LDA": 3.17, "HSE06": 4.77, "dielectric-dependent hybrid": 5.1}], "agreement": {"margin": 0.02, "all methods": {"on_each_member's_sign": {"agree": 4, "disagree": 0}, "on_each_pair's_order": {"agree": 6, "disagree": 0}}, "PBEsol against r²SCAN+rVV10": {"on_each_member's_sign": {"agree": 4, "disagree": 0}, "on_each_pair's_order": {"agree": 6, "disagree": 0}, "mean_difference": -0.425, "mean_absolute_difference_as_percent_of_the_mean_size": 13.4, "mean_absolute_difference_in_changes_between_members_as_percent_of_their_mean_size": 4.0}, "LDA against r²SCAN+rVV10": {"on_each_member's_sign": {"agree": 4, "disagree": 0}, "on_each_pair's_order": {"agree": 6, "disagree": 0}, "mean_difference": -0.46, "mean_absolute_difference_as_percent_of_the_mean_size": 14.5, "mean_absolute_difference_in_changes_between_members_as_percent_of_their_mean_size": 15.8}, "HSE06 against r²SCAN+rVV10": {"on_each_member's_sign": {"agree": 4, "disagree": 0}, "on_each_pair's_order": {"agree": 6, "disagree": 0}, "mean_difference": 1.16, "mean_absolute_difference_as_percent_of_the_mean_size": 36.8, "mean_absolute_difference_in_changes_between_members_as_percent_of_their_mean_size": 7.7}, "dielectric-dependent hybrid against r²SCAN+rVV10": {"on_each_member's_sign": {"agree": 4, "disagree": 0}, "on_each_pair's_order": {"agree": 6, "disagree": 0}, "mean_difference": 1.33, "mean_absolute_difference_as_percent_of_the_mean_size": 42.2, "mean_absolute_difference_in_changes_between_members_as_percent_of_their_mean_size": 47.4}}}]}